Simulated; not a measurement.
{"formula": "AgNbS3", "space_group": "Cmcm", "property": "relaxed structure and formation energy", "method": {"name": "r²SCAN", "program": "dft", "known_error": "On compounds other than oxides and halides in our tests, it missed measured formation enthalpies by 0.06 eV per atom and volumes by 1.6% on average. Its competing phases and elements may have used any of our builds. Put on one zero, their energies agreed within 0.13 meV per atom in nine of ten, but about one magnetic run in fifty ended in another state."}, "notes": ["A learned potential took the relaxation's first steps, and DFT finished it. No distortion of lower symmetry was looked for, except any that an order of spins or orbitals brings, so the crystal may be unstable against one.", "The hull is built from a list of measured and predicted phases of these elements, in the same method. Most of those were relaxed by a learned potential and then loosely by DFT, which in a few left the potential's cell as it was.", "In our tests the cohesive energies of 22 transition metals missed by 0.4 eV per atom on average, and a compound carries its elements' errors in proportion.", "A label such as S1 counts that element's sites, in the structure's order.", "The formation energy is relative to fcc Ag, bcc Nb and orthorhombic S₈.", "Our list of phases has no other structure of this formula, so none was compared.", "r²SCAN puts Cu's and Ag's filled d levels too high, so such a compound's gap is typically 0.6 to 1.1 eV too narrow, and can close."], "caution": "Some of these results are doubtful; see the notes after them.", "values": {"formation_energy_eV_per_atom": -0.794, "energy_above_hull_meV_per_atom": 2, "cohesive_energy_eV_per_atom": 4.43, "band_gap_eV": 0.0, "states_at_fermi_level_per_eV_per_atom": 0.02, "unenhanced_sommerfeld_coefficient_mJ_per_K2_per_mol_of_atoms": 0.06, "density_g_per_cm3": 5.28, "volume_Å3_per_atom": 18.68, "magnetic_order": "none", "dimensions_of_bonding": 3, "is_polar": false, "nearest_neighbours_Å": {"Ag–S": 2.43, "Nb–S": 2.54}, "neighbours": {"Ag": "6 S (2 at 2.43 and 4 at 3.02 Å, the nearest two 180° apart)", "Nb": "8 S (4 at 2.54, 2 at 2.55 and 2 at 2.66 Å)", "S1": "2 Ag at 2.43 Å and 2 Nb at 2.55 Å", "S2": "3 Nb (2 at 2.54 and 1 at 2.66 Å), 1 S at 2.80 Å and 2 Ag at 3.02 Å"}, "shortest_distances_of_other_pairs_Å": {"Ag–Ag": 3.39, "Nb–Nb": 3.39}, "lowest_mixture_of_other_formulas": [{"formula": "Ag3NbS4", "space_group": "P-43m", "share_of_atoms": 0.48, "formation_energy_eV_per_atom": -0.563, "structure_is_by_analogy": true}, {"formula": "NbS3", "space_group": "P2_1/m", "share_of_atoms": 0.32, "formation_energy_eV_per_atom": -0.947, "structure_is_from": "the Materials Project"}, {"formula": "AgNb3S6", "space_group": "P6_3/mcm", "share_of_atoms": 0.2, "formation_energy_eV_per_atom": -1.116, "structure_is_by_analogy": true}], "energy_above_that_mixture_meV_per_atom": 2}, "structure": {"cell": {"a": 3.393, "b": 14.121, "c": 7.798}, "sites": [["Ag", "4a", 0, 0, 0], ["Nb", "4c", 0, 0.2629, 0.25], ["S", "4c", 0, 0.8977, 0.25], ["S", "8f", 0, 0.3269, 0.5703]], "relaxed_in": "r²SCAN", "before_relaxation": {"source": "a calculated one from the Open Quantum Materials Database", "space_group": "Cmcm", "cell": {"a": 3.391, "b": 14.293, "c": 7.792}, "sites": [["Ag", "4a", 0, 0, 0], ["Nb", "4c", 0, 0.2631, 0.25], ["S", "4c", 0, 0.8972, 0.25], ["S", "8f", 0, 0.3263, 0.5696]]}}, "notes_on_the_results": {"notes": ["The states at the Fermi level are averaged over about 0.1 eV. Its bands overlap so little that this average may be what gives it most of them, so they and the Sommerfeld coefficient are only rough.", "Through its 6 S, Ag shares edges with 2 Ag and 6 Nb, and corners with 2 Ag (Ag–S–Ag 107°) and 4 Nb. Through its 8 S, Nb shares faces with 2 Nb, edges with 6 Ag and 4 Nb, and corners with 4 Ag.", "The relaxed crystal is itself among the listed phases, one built by analogy with a form of AgTaS₃.", "No lower state came from starting with parallel spins.", "It has no gap, as the valence and conduction bands overlap, by at least 0.09 eV."]}, "run_times": {"relaxation_and_ground_state": ["The learned potential PET-MAD, first guess at the structure, which DFT may not use (10 atoms): 10 s on 4 vCPUs (Intel Xeon).", "r²SCAN single point, 5 runs (10 atoms): from 9 s (192 k-points, light settings) to 21 s (540 k-points) on 4 vCPUs (AMD EPYC), summing to 69 s.", "r²SCAN relaxation (10 atoms, 270 k-points, 5 steps): 11 s on 16 vCPUs (AMD EPYC).", "r²SCAN single point with band energies, 2 runs (10 atoms, 270 k-points): 12 s (bands at 208 k-points) and 18 s (bands at 700 k-points) on 16 vCPUs (AMD EPYC).", "r²SCAN single point with band energies (10 atoms, 270 k-points, bands at 8 k-points): 14 s on 4 vCPUs (AMD EPYC).", "Together these used 17 vCPU-minutes."]}}